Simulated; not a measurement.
{"formula": "Fe3(AsO4)2(O2)4", "space_group": "P1", "property": "Bader charges", "method": {"name": "r²SCAN+U (U = 2.5 eV on Fe), with Bader's analysis of the density", "program": "our DFT code", "known_error": "In our tests on over 100 crystals, our DFT code's and VASP's mean charges of an element differed by 0.01 e in the median, and by about 0.3 e at most, in perchlorates, where our DFT code's match a calculation with all the electrons."}, "notes": ["Sites are numbered by element in the order of the structure's list, and are given only where an element's atoms differ by 0.05 e or more.", "A Bader charge is not an oxidation state: in a salt it's usually smaller, and in an alloy it also counts how the atoms share the space.", "Our own script averages the atoms' charges, and gives any maximum of the density on a bond between two like atoms of a non-metal or metalloid to those atoms.", "The remaining notes are on the crystal's structure and ground state.", "In our tests on oxides, the gap in r²SCAN with a U missed measured ones by 0.5 eV on average, and was about as often too wide as too narrow.", "r²SCAN+U can choose the wrong magnetic order, or give one to a crystal that really has none."], "caution": "The crystal's structure or ground state is in some doubt; see the notes after the results.", "values": {"mean_charges_e": {"Fe": 1.88, "As": 2.87, "O": -0.71}, "charges_of_unlike_sites_e": {"Fe1": 1.91, "Fe2": 1.9, "Fe3": 1.84, "O1": -0.21, "O2": -0.01, "O3": -0.25, "O4": -0.02, "O5": -1.19, "O6": -1.27, "O7": -0.35, "O8": -1.19, "O9": -0.21, "O10": -1.23, "O11": -1.23, "O12": -0.21, "O13": -1.19, "O14": -0.38, "O15": -1.27, "O16": -1.19}, "mean_basin_volumes_Å3": {"Fe": 8.6, "As": 7.6, "O": 14.8}}, "structure": {"cell": {"a": 4.722, "b": 7.942, "c": 8.072, "alpha": 81.39, "beta": 77.02, "gamma": 75.25}, "sites": [["Fe", "1a", 0, 0, 0], ["Fe", "1a", 0.2308, 0.6983, 0.7794], ["Fe", "1a", 0.6876, 0.3499, 0.3894], ["As", "1a", 0.5762, 0.0094, 0.7068], ["As", "1a", 0.6542, 0.689, 0.0718], ["O", "1a", 0.0082, 0.4204, 0.4772], ["O", "1a", 0.0719, 0.7968, 0.43], ["O", "1a", 0.1551, 0.325, 0.3554], ["O", "1a", 0.1662, 0.914, 0.3408], ["O", "1a", 0.3072, 0.1093, 0.8597], ["O", "1a", 0.3305, 0.7623, 0.9924], ["O", "1a", 0.4133, 0.5063, 0.6133], ["O", "1a", 0.5024, 0.8354, 0.6437], ["O", "1a", 0.5312, 0.4589, 0.7499], ["O", "1a", 0.5759, 0.549, 0.2426], ["O", "1a", 0.648, 0.1487, 0.5347], ["O", "1a", 0.6874, 0.2359, 0.0393], ["O", "1a", 0.731, 0.8618, 0.1357], ["O", "1a", 0.832, 0.1918, 0.1663], ["O", "1a", 0.9003, 0.9371, 0.7865], ["O", "1a", 0.9218, 0.5893, 0.9184]], "relaxed_in": "r²SCAN+U (U = 2.5 eV on Fe)", "starting_structure": "a calculated one from the Alexandria database"}, "ground_state": {"method": "r²SCAN+U", "program": "our DFT code", "energy_above_hull_meV_per_atom": 139, "magnetic_order": "ferrimagnetic", "kind_of_order_is_decided_in_this_method": false}, "notes_on_the_results": {"notes": ["The remaining notes are on the crystal's structure and ground state.", "The crystal's relaxation began in space group P-1 with 21 atoms in the primitive cell, and didn't keep that symmetry.", "The crystal holds O₂ or O₃ units that are hardly reduced. They gain from oxygen's fitted energy without having reacted, so it looks more stable than it is.", "The magnetic order is undecided, since the order that was lowest in rougher runs has no final run on this structure.", "The pattern of the opposed spins is in doubt, since the order that was lowest in rougher runs seems to lack a change of structure by which the ground state gained."]}, "run_times": {"this_property": ["Our DFT code, r²SCAN+U single point with Bader charges (21 atoms, 140 k-points, spin-polarised): 54 s on 16 vCPUs (AMD EPYC)."]}}